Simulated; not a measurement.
{"formula": "SnP2O6", "space_group": "P2_1/c", "property": "electric field gradients and quadrupole couplings", "method": {"name": "r²SCAN+rVV10", "program": "dft", "known_error": "In our tests on 74 crystals, 83 quadrupole couplings of various elements lay typically 10% from the measured ones, and within 25% four times in five, though small ones can be far off."}, "notes": ["The gradients are for atoms at rest. Vzz is the tensor's principal value of largest size. A coupling is the size of eQVzz/h, for the isotope's tabulated quadrupole moment Q (Stone, IAEA, INDC(NDS)-0833, 2021). A site's number counts its element's sites in the structure's order.", "Spin–orbit coupling is left out, which can move the gradients at and beside Sn. In our tests it moved some heavy elements' by next to nothing, and Bi's in Bi₂Se₃ by over half.", "The remaining notes are on the crystal's structure and ground state.", "The gap in r²SCAN+rVV10 is typically 20 to 30% too narrow, by our tests."], "values": {"sites": {"Sn": {"Vzz_1e21_V_per_m2": -19.4, "asymmetry": 0.08}, "P1": {"Vzz_1e21_V_per_m2": -6.56, "asymmetry": 0.64}, "P2": {"Vzz_1e21_V_per_m2": -7.43, "asymmetry": 0.53}, "O1": {"Vzz_1e21_V_per_m2": 8.36, "asymmetry": 0.39, "Vzz_axis": "towards a neighbouring P", "isotope": "17O", "quadrupole_coupling_size_MHz": 5.17, "highest_NQR_line_MHz": 1.51}, "O2": {"Vzz_1e21_V_per_m2": 10.2, "asymmetry": 0.31, "Vzz_axis": "towards a neighbouring P", "isotope": "17O", "quadrupole_coupling_size_MHz": 6.31, "highest_NQR_line_MHz": 1.86}, "O3": {"Vzz_1e21_V_per_m2": 8.83, "asymmetry": 0.19, "Vzz_axis": "towards a neighbouring P", "isotope": "17O", "quadrupole_coupling_size_MHz": 5.47, "highest_NQR_line_MHz": 1.63}, "O4": {"Vzz_1e21_V_per_m2": 13.2, "asymmetry": 0.38, "Vzz_axis": "at 25° to its shortest bond (to P)", "isotope": "17O", "quadrupole_coupling_size_MHz": 8.15, "highest_NQR_line_MHz": 2.38}, "O5": {"Vzz_1e21_V_per_m2": 10.3, "asymmetry": 0.2, "Vzz_axis": "towards a neighbouring P", "isotope": "17O", "quadrupole_coupling_size_MHz": 6.4, "highest_NQR_line_MHz": 1.9}, "O6": {"Vzz_1e21_V_per_m2": 13.3, "asymmetry": 0.32, "Vzz_axis": "at 25° to its shortest bond (to P)", "isotope": "17O", "quadrupole_coupling_size_MHz": 8.25, "highest_NQR_line_MHz": 2.43}}}, "structure": {"cell": {"a": 5.459, "b": 12.865, "c": 7.387, "beta": 93.21}, "sites": [["Sn", "4e", 0.1204, 0.0637, 0.2295], ["P", "4e", 0.37, 0.6412, 0.9828], ["P", "4e", 0.4668, 0.6463, 0.6013], ["O", "4e", 0.1405, 0.5857, 0.9231], ["O", "4e", 0.2989, 0.555, 0.5744], ["O", "4e", 0.2986, 0.1521, -0.0101], ["O", "4e", 0.2963, 0.7445, 0.5445], ["O", "4e", 0.4717, 0.0935, 0.3673], ["O", "4e", 0.466, 0.162, 0.6865]], "relaxed_in": "r²SCAN+rVV10", "starting_structure": "a calculated one from the Alexandria database"}, "ground_state": {"method": "r²SCAN+rVV10", "program": "dft", "energy_above_hull_meV_per_atom": 21, "magnetic_order": "none"}, "notes_on_the_results": {"notes": ["By Löwdin's projections, O4's p orbital along the axis of Vzz holds 1.47 electrons, and the two across it 1.80 each on average; O5's p orbital along the axis of Vzz holds 1.52 electrons, and the two across it 1.79 each on average; O6's p orbital along the axis of Vzz holds 1.47 electrons, and the two across it 1.80 each on average. These counts move charge from anions to cations, so they compare only between sites with like neighbours, and to about 0.03 electron. In our tests such counts followed large changes of a gradient, but not always those of about 10%."]}, "run_times": {"this_property": ["r²SCAN+rVV10 single point with electric field gradients (36 atoms, 80 k-points): 20 s on 16 vCPUs (AMD EPYC).", "r²SCAN+rVV10 single point (36 atoms, 80 k-points): 29 s on 16 vCPUs (AMD EPYC).", "Together these used 13 vCPU-minutes."]}}